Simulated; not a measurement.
{"formula": "Fr2AgCmBr6", "space_group": "Fm-3m", "property": "electric field gradients and quadrupole couplings", "method": {"name": "r²SCAN+rVV10", "program": "dft", "known_error": "In our tests on 74 crystals, none a known magnet or with a U, 83 quadrupole couplings lay typically 10% from the measured ones, but small ones can be far off, and in four salts with nearly degenerate d orbitals Fe's Mössbauer splittings were mostly 1.6 to 3 times too large."}, "notes": ["The gradients are for atoms at rest. Vzz is the tensor's principal value of largest size. A coupling is the size of eQVzz/h, for the isotope's tabulated quadrupole moment Q (Stone, IAEA, INDC(NDS)-0833, 2021).", "Spin–orbit coupling is left out, which can move the gradients at and beside Cm. In our tests it moved some heavy elements' by next to nothing, and Bi's in Bi₂Se₃ by over half.", "The gradients are those of the magnetic state, whose order, uneven filling of the orbitals or slight distortion can give a site a gradient or an asymmetry that the structure's symmetry forbids. Where it makes a site's atoms differ, the largest is given. An NQR line leaves out the hyperfine field of that order, which would split it.", "The remaining notes are on the crystal's structure and ground state.", "Nearly all the compounds of Cm and Fr from which the hull is built are copies of like elements' compounds, so a missing competing phase is likelier than usual.", "The gap of a halide in r²SCAN+rVV10 is typically 25 to 35% too narrow, by our tests.", "With spin–orbit coupling a gap in r²SCAN+rVV10 is usually too narrow, so it needn't be nearer the real one than the gap without.", "r²SCAN+rVV10 can choose the wrong magnetic order, or give one to a crystal that really has none."], "caution": "The crystal's structure or ground state is in some doubt; see the notes after the results.", "values": {"sites": {"Fr": {"Vzz_1e21_V_per_m2": 0.0}, "Ag": {"Vzz_1e21_V_per_m2": 0.0}, "Cm": {"Vzz_1e21_V_per_m2": 0.0}, "Br": {"Vzz_1e21_V_per_m2": 12.5, "asymmetry": 0.0, "Vzz_axis": "along ⟨100⟩ (along its bonds to Ag and Cm)", "isotope": "79Br", "quadrupole_coupling_size_MHz": 93.1, "highest_NQR_line_MHz": 46.6}}}, "structure": {"cell": {"a": 11.294}, "sites": [["Fr", "8c", 0.25, 0.25, 0.25], ["Ag", "4a", 0, 0, 0], ["Cm", "4b", 0.5, 0.5, 0.5], ["Br", "24e", 0.2494, 0, 0]], "relaxed_in": "r²SCAN+rVV10", "starting_structure": "a guess, made by putting other elements into another crystal's structure, with its cell estimated from like compounds, by learned potentials and a fit to DFT's volumes"}, "ground_state": {"method": "r²SCAN+rVV10", "program": "dft", "energy_above_hull_meV_per_atom": 0, "magnetic_order": "antiferromagnetic", "kind_of_order_is_decided_in_this_method": false}, "notes_on_the_results": {"notes": ["Among the atoms of Br, Vzz lies along 3 different directions.", "By Löwdin's projections, Br's p orbital along the axis of Vzz holds 1.75 electrons, and the two across it 1.89 each on average. These counts move charge from anions to cations, so they compare only between sites with like neighbours, and to about 0.03 electron. In our tests an imbalance of under 0.2 electron followed the gradient poorly.", "The remaining notes are on the crystal's structure and ground state.", "The magnetic order is undecided, since the lowest states are too close to rank with confidence. The spins lie 8.0 Å or more apart and hardly couple, so they would be paramagnetic at all but the lowest temperatures."]}, "run_times": {"this_property": ["r²SCAN+rVV10 single point with electric field gradients (20 atoms, 64 k-points, spin-polarised): 41 s on 16 vCPUs (Intel Xeon).", "r²SCAN+rVV10 single point (20 atoms, 64 k-points, spin-polarised): 39 s on 16 vCPUs (Intel Xeon).", "Together these used 21 vCPU-minutes."]}}